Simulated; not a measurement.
{"formula": "CaMoSbO6", "space_group": "C2/c", "property": "Bader charges", "method": {"name": "r²SCAN+U (U = 2.7 eV on Mo), with Bader's analysis of the density", "program": "our DFT code", "known_error": "In our tests on over 100 crystals, our DFT code's and VASP's mean charges of an element differed by 0.01 e in the median, and by about 0.3 e at most, in perchlorates, where our DFT code's match a calculation with all the electrons."}, "notes": ["Sites are numbered by element in the order of the structure's list, and are given only where an element's atoms differ by 0.05 e or more.", "A Bader charge is not an oxidation state: in a salt it's usually smaller, and in an alloy it also counts how the atoms share the space.", "Our own script averages the atoms' charges, and gives any maximum of the density on a bond between two like atoms of a non-metal or metalloid to those atoms.", "The values leave out spin–orbit coupling.", "The remaining notes are on the crystal's structure and ground state.", "The gap in r²SCAN+U may be too narrow, but a U on Mo or W can also open a gap in a crystal that is really a metal.", "r²SCAN+U can choose the wrong magnetic order, or give one to a crystal that really has none.", "A U can give moments to a compound with one d electron that really has none, as it does the metal SrVO₃, and VO₂, whose ions really pair.", "With a U, an order of the d orbitals can distort a crystal far more than it really does."], "values": {"mean_charges_e": {"Ca": 1.68, "Mo": 2.68, "Sb": 3.04, "O": -1.23}, "charges_of_unlike_sites_e": {"O1": -1.22, "O2": -1.27, "O3": -1.21}, "mean_basin_volumes_Å3": {"Ca": 12.6, "Mo": 9.5, "Sb": 9.1, "O": 14.8}}, "structure": {"cell": {"a": 5.164, "b": 9.353, "c": 9.93, "beta": 91.25}, "sites": [["Ca", "4a", 0, 0, 0], ["Mo", "4e", 0, 0.3372, 0.25], ["Sb", "4e", 0, 0.6599, 0.25], ["O", "8f", 0.1274, 0.4955, 0.1408], ["O", "8f", 0.1843, 0.1799, 0.141], ["O", "8f", 0.1903, 0.1902, 0.6434]], "relaxed_in": "r²SCAN+U (U = 2.7 eV on Mo)", "starting_structure": "a calculated one from the Alexandria database"}, "ground_state": {"method": "r²SCAN+U", "program": "our DFT code", "energy_above_hull_meV_per_atom": 101, "magnetic_order": "antiferromagnetic"}, "notes_on_the_results": {"notes": ["The remaining notes are on the crystal's structure and ground state.", "The crystal's relaxation began in space group P-31c with 18 atoms in the primitive cell, and didn't keep that symmetry."]}, "run_times": {"this_property": ["Our DFT code, r²SCAN+U single point with Bader charges (36 atoms, 96 k-points, spin-polarised): 77 s on 16 vCPUs (AMD EPYC)."]}}